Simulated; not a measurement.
{"formula": "AgSbO3", "space_group": "R-3", "property": "dielectric response", "method": {"name": "r²SCAN perturbation theory, at 0 K", "program": "dft", "known_error": "In our tests against measurements, in r²SCAN, electronic permittivities under 5, in transition metals' compounds, were typically 10% off (4 crystals), and static ones under 20 were 4% off (85, mostly measured at room temperature)."}, "notes": ["In our tests on crystals that have gaps under 1.5 eV and no Pb or Bi, the electronic permittivity was up to 40% off.", "The indices and the reflectance, at normal incidence, hold well below the gap and above the vibrations, and the polarisability is by Clausius and Mossotti's relation. A single permittivity is a mean over directions, and the single index and the reflectance follow from the mean electronic permittivity. The principal indices are listed lowest first, and the birefringence is their spread.", "Tensors have x along a and y in the plane of a and b, and a Born tensor is that of the atom at its site's listed position, with a row for each direction of the field.", "The listed frequencies are harmonic, at Γ and transverse, with each degenerate set given once. Stability away from Γ wasn't calculated.", "The values leave out spin–orbit coupling.", "The remaining notes are on the crystal's structure and ground state.", "A real form can lie above another if it is made at high pressure or temperature. DFT can also misrank two forms, as r²SCAN puts rutile above anatase, and hcp Co above bcc.", "r²SCAN puts Cu's and Ag's filled d levels too high, so such a compound's gap is typically 0.8 to 1.5 eV too narrow, and can close."], "caution": "Some of these results are doubtful; see the notes after them.", "values": {"static_permittivity": 10.3, "electronic_permittivity": 4.41, "ionic_permittivity": 5.93, "refractive_index": 2.1, "principal_refractive_indices": [2.072, 2.115, 2.115], "birefringence": 0.043, "reflectance_below_the_gap": 0.126, "electronic_polarisability_Å3_per_formula_unit": 8.78, "static_permittivity_tensor": [[10.7, 0, 0], [0, 10.7, 0], [0, 0, 9.74]], "electronic_permittivity_tensor": [[4.47, 0, 0], [0, 4.47, 0], [0, 0, 4.3]], "born_charges_e": [{"site": "Ag", "mean": 1.44, "tensor": [[1.32, 0.03, 0], [-0.03, 1.32, 0], [0, 0, 1.66]]}, {"site": "Sb", "mean": 4.41, "tensor": [[4.91, -0.05, 0], [0.05, 4.91, 0], [0, 0, 3.41]]}, {"site": "O", "mean": -1.95, "tensor": [[-2.34, -0.43, 0.25], [-0.45, -1.82, -0.24], [0.27, -0.24, -1.69]]}], "infrared_active_frequencies_cm-1": [87, 109, 283, 297, 484, 536, 553, 647], "permittivity_that_each_adds": [1.27, 1.32, 0.02, 1.36, 0.8, 0.69, 0.47, 0.0], "other_optical_frequencies_cm-1": [73, 82, 152, 204, 281, 303, 484, 596, 633, 637], "highest_polar_longitudinal_frequency_cm-1": 652}, "structure": {"cell": {"a": 5.341, "c": 16.773}, "sites": [["Ag", "6c", 0, 0, 0.1392], ["Sb", "6c", 0, 0, 0.3371], ["O", "18f", 0.0068, 0.3883, 0.9333]], "relaxed_in": "r²SCAN", "starting_structure": "a calculated one from the Materials Project"}, "ground_state": {"method": "r²SCAN", "program": "dft", "energy_above_hull_meV_per_atom": 19, "magnetic_order": "none"}, "notes_on_the_results": {"notes": ["The least direct gap is only 0.69 eV in r²SCAN, whose gaps are usually too narrow, so the electronic permittivity and the figures that grow with it may be too large. In our tests r²SCAN's ε∞ was 7% above measurement in GaAs, but 29% in Cu₂O, whose band edge has d states.", "Of the 5.93 that the ions add to the mean permittivity, 1.36 comes from the vibration at 297 cm⁻¹ (kinetic energy 89% O and 11% Sb), 1.32 from that at 109 cm⁻¹ (58% Ag, 22% O and 21% Sb) and 1.27 from that at 87 cm⁻¹ (61% Ag and 29% Sb). The polar vibrations' mean frequency, weighted by what each adds and taken over inverse squares, is 140 cm⁻¹.", "The lowest optical vibration's kinetic energy is 99% Ag, and the highest one's 100% O.", "The structure's symmetry forbids piezoelectricity.", "The remaining notes are on the crystal's structure and ground state.", "The crystal lies 19 meV per atom above another structure of this formula, a measured one (COD 4336321) in space group Fd-3m."]}, "run_times": {"this_property": ["r²SCAN DFPT Γ-point phonons, permittivity and Born charges with their ground state (10 atoms, 320 k-points, further k-points of its own for the field's response): 5.0 min on 4 vCPUs (Intel Xeon 6975P-C)."]}}